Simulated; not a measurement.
{"formula": "YMg3Rh", "space_group": "P2_1/m", "property": "optical response and colour of a metal", "method": {"name": "r²SCAN", "program": "dft", "known_error": "In our tests on 21 metals, its reflectance near 633 nm missed the measured one by 4 percentage points in the median, but by 19 to 28 in copper, TiN and AuAl₂, and in an earlier test by 38 in VN."}, "notes": ["The spectrum is that of independent particles, without local fields or spin–orbit coupling. The free electrons' damping isn't calculated, but taken as 0.1 eV. The transitions between bands are smeared by 0.1 eV, and their lifetimes, which would smooth peaks and dips, are left out.", "A reflectance is a flat surface's at normal incidence, and the colour is that of its mirror reflection in daylight. They and ε are means over polarisations. The film is free-standing and has that mean ε, and the sunlight is AM1.5G. The sphere is far smaller than the wavelength, and a value for a range is a mean over photon energy.", "The lowest plasmon is taken as the first energy at which ε₁ rises through zero with an ε₂ under 2, or under 5 if that zero is sharp. The strongest peak of energy loss can lie far higher. Over 8 eV ε₁ often grazes zero, so the plasmon can be many eV wide, and another zero could have counted. Its energy hasn't been tested against measurement."], "caution": "The crystal's structure or ground state is in some doubt; see the notes after the results.", "values": {"unscreened_plasma_energy_of_free_electrons_eV": 3.77, "least_unscreened_plasma_energy_over_polarisations_eV": 3.42, "polarisation_of_plasmon_and_onset": "in the direction in which the crystal conducts best", "lowest_plasmon_eV": 11.54, "interband_onset_eV": null, "reflectance_percent": {"450 nm": 54, "550 nm": 60, "633 nm": 63, "650 nm": 64}, "permittivity_at_633_nm": {"ε1": -8.6, "ε2": 15}, "interband_ε2": {"0.5 eV": 90, "0.75 eV": 69, "1 eV": 47, "1.25 eV": 30, "1.5 eV": 22, "2 eV": 15, "3 eV": 9.5, "5 eV": 3.9}, "plasmonic_quality_−ε1/ε2_at_633_nm": 0.56, "colour_CIELAB": {"L*": 82, "a*": 0, "b*": 6, "C*": 6}, "sunlight_absorbed_by_an_opaque_piece_percent": 33, "daylight_through_a_10_nm_film_percent": 31, "width_of_hyperbolic_range_eV": 0.0, "absorption_of_a_small_sphere_in_water_um2_per_um3": {"400 to 700 nm": 22, "700 to 1350 nm": 4.4}, "mean_interband_ε2_from_800_to_2500_nm": 48}, "structure": {"cell": {"a": 5.331, "b": 5.862, "c": 7.014, "beta": 95.24}, "sites": [["Y", "2e", 0.1282, 0.25, 0.4023], ["Mg", "2e", -0.0781, 0.25, 0.8918], ["Mg", "4f", 0.4098, 0.5005, 0.7891], ["Rh", "2e", 0.6562, 0.25, 0.5344]], "relaxed_in": "r²SCAN", "starting_structure": "a calculated one from the Alexandria database"}, "ground_state": {"method": "r²SCAN", "program": "dft", "energy_above_hull_meV_per_atom": 20, "magnetic_order": "none"}, "notes_on_the_results": {"notes": ["The free electrons' plasma energy is 3.77 eV (4.0 at 35° from c, 3.8 at 40° from a and 3.4 along b). The plasmon is given for light polarised in the direction in which the crystal conducts best. With the transitions between bands, the lowest plasmon lies at 11.54 eV, where that polarisation's ε₁ rises through zero and ε₂, with the free electrons' part, is 0.74.", "For light polarised in the direction in which the crystal conducts best, the ε₂ of the transitions between bands is already over 1 at 0.3 eV, the lowest energy that is looked at, so no onset is given. A clear window, in which it stays under 1 just above the plasmon, is looked for only where the plasmon lies under 5 eV.", "At 633 nm, depending on the polarisation, the reflectance runs from 59 to 66%, a contrast of 7 points.", "The absorption of a small sphere of it in water has no strong, clear peak between 0.5 and 5 eV, but rises to 133 μm² per μm³ by 5 eV. The sphere's plasmon needs ε₁ near −3.5 and a small ε₂.", "The remaining notes are on the crystal's structure and ground state.", "The crystal's relaxation moved far from the starting structure."]}, "run_times": {"this_property": ["r²SCAN single point with independent-particle optics (10 atoms, 280 k-points, 82 empty bands, k·p interpolation between the k-points): 11 min on 16 vCPUs (AMD EPYC)."]}}